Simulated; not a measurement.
{"formula": "Rb2KReO4", "space_group": "I-4", "property": "band gap", "method": {"name": "HSE06, without phonons or spin–orbit coupling, but for the values that name the coupling", "program": "dft", "known_error": "In our tests on 25 oxides of early transition metals to which it gave 2 to 4 eV, HSE06 missed the measured gap, mostly an edge of absorption, by 0.4 eV on average, and was usually too wide."}, "notes": ["The change that spin–orbit coupling makes to the gap is from HSE06 made self-consistent with it.", "Coordinates of k are in the reciprocal axes of the conventional cell."], "values": {"band_gap_eV": 3.24, "gap_type": "indirect", "valence_top_at": "zone-boundary point k = (0.5, 0.5, 0.5)", "conduction_bottom_at": "zone-boundary point k = (0, 0, 1)", "least_direct_gap_eV": 3.35, "least_direct_gap_at": "zone-boundary point k = (0.5, 0, 0.5)", "band_gap_with_spin_orbit_eV": 3.21, "least_direct_gap_with_spin_orbit_eV": 3.36}, "structure": {"cell": {"a": 6.422, "c": 7.787}, "sites": [["Rb", "2a", 0, 0, 0], ["Rb", "2c", 0, 0.5, 0.25], ["K", "2b", 0, 0, 0.5], ["Re", "2d", 0, 0.5, 0.75], ["O", "8g", 0.182, 0.2948, 0.6923]], "relaxed_in": "r²SCAN", "starting_structure": "a calculated one from the Alexandria database"}, "ground_state": {"method": "r²SCAN", "program": "dft", "energy_above_hull_meV_per_atom": 10, "band_gap_eV": 2.3, "band_gap_with_spin_orbit_eV": 2.25, "magnetic_order": "none"}, "run_times": {"this_property": ["HSE06 single point with band energies, 2 runs (8 atoms, bands at 3 k-points): 9 s (3×3×3 k-mesh) and 23 s (4×4×4 k-mesh) on 16 vCPUs.", "HSE06+SOC single point with band energies (8 atoms, 3×3×3 k-mesh, bands at 3 k-points): 83 s on 16 vCPUs (Intel Xeon).", "Together these used 31 vCPU-minutes."]}}